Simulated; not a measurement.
{"formula": "La6CP2", "space_group": "P2_1/c", "property": "magnetic ground state among collinear orders", "method": {"name": "r²SCAN+rVV10", "program": "dft", "known_error": "On metals with no moment on V to Ni or in an f shell in our tests, it told rightly whether a magnet has a net moment or is an antiferromagnet in 4 of 7, gave moments to 7 of 18 that have no magnetic order, and made weak magnets' moments several times too large. Its competing phases and elements may have used any of our builds. Put on one zero, their energies agreed within 0.13 meV per atom in nine of ten, but about one magnetic run in fifty ended in another state."}, "notes": ["The moments are spins alone, and a site's is that within a sphere whose radius is about 0.4 of its atom's shortest bond.", "A label such as La1 counts that element's sites, in the structure's order."], "caution": "Some of these results are doubtful; see the notes after them.", "values": {"magnetic_order": "antiferromagnetic", "kind_of_order_is_decided_in_this_method": true, "net_moment_μB_per_formula_unit": 0.0, "site_moments_μB": {"La1": [0.01, -0.01], "La2": [0.01, -0.01], "La3": [0.03, -0.03]}, "list_of_orders": [{"order": "the ground state's order (spins opposed in all of the La3–La3 pairs at 3.56 Å)", "energy_meV_per_magnetic_atom": -16.2}, {"order": "spins opposed in none of the La3–La3 pairs at 3.56 Å, all of the La1–La3 pairs at 3.76 Å and all at 4.02 Å", "energy_meV_per_magnetic_atom": -13.4}, {"order": "spins opposed in none of the La3–La3 pairs at 3.56 Å, half of the La1–La2 pairs at 3.66 Å, all of the La1–La3 pairs at 3.76 Å and all at 4.02 Å", "energy_meV_per_magnetic_atom": -10.3}, {"order": "spins opposed in all of the La2–La3 pairs at 3.53 Å, none of the La3–La3 pairs at 3.56 Å, all of the La1–La2 pairs at 3.66 Å and none of the La1–La3 pairs at 3.76 Å", "energy_meV_per_magnetic_atom": -1.3}, {"order": "parallel spins", "energy_meV_per_magnetic_atom": 0}]}, "structure": {"cell": {"a": 6.602, "b": 7.802, "c": 11.626, "beta": 122.9}, "sites": [["La", "4e", 0.1139, 0.0294, 0.2503], ["La", "4e", 0.1956, 0.6976, 0.053], ["La", "4e", 0.3839, 0.1686, 0.0501], ["C", "2a", 0, 0, 0], ["P", "4e", 0.3199, 0.1213, 0.7502]], "relaxed_in": "r²SCAN+rVV10", "starting_structure": "a calculated one from the Alexandria database"}, "ground_state": {"method": "r²SCAN+rVV10", "program": "dft", "energy_above_hull_meV_per_atom": 38}, "notes_on_the_results": {"notes": ["By their coarse meshes of k-points, the list's energies can be several meV off.", "Spins are opposed in all of the La3–La3 pairs at 3.54 Å. Each spin is spread over several atoms or lies between them. The spin density's absolute value adds up to 2.66 μB per formula unit, and the moments within atomic spheres, without their signs, to 0.09. The state that counts as parallel spins has a net moment of 2.17 μB per formula unit, though part of that state's own spin density is opposed, so that its absolute value adds up to 2.83. DFT often gives a metal weak moments that the real one lacks, so this one's may not be real.", "This is the lowest state found from 24 collinear starts. The list's distances and energies, per magnetic atom, are from rougher runs with fewer k-points, on the structure relaxed from parallel spins. With the two compared states relaxed and with the full k-points, this state lies 27 meV per magnetic atom below parallel spins. Most of the moment lies outside the spheres of the atoms that count as magnetic, so these energies aren't couplings between those atoms' spins. The list leaves out the starts that lost their opposed spins, or that were compared only on other k-points, and some higher states. The atoms that count as magnetic here are 1/3 of the La."]}}